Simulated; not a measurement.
{"title": "Diffusion of La through OsAl, by Os vacancies", "series": ["Guests in OsAl, on the Os site", "La in intermetallic compounds, on a host atom's site"], "method": "Plane-wave PAW DFT in our DFT code, in a neutral periodic cell of the ideal crystal, of fixed size, at 0 K, with no zero-point energy or spin–orbit coupling. The learned potential PET-MAD-S 1.6 proposed starting structures, and gives none of the values. r²SCAN relaxed them with quicker settings: a 2×2×2 k-mesh, a smearing of 0.2 eV, coarser grids, larger cores for a host's late metals, and plane waves that fade out around 390 eV. r²SCAN's energies are single points at those structures, on a 5×5×5 mesh (interpolated from a coarser one) with that cutoff at 570 eV and a search for lower electronic and magnetic states, and are extrapolated from a smearing of 0.1 eV to none. PBEsol, RPBE and optB86b-vdW gave single points on the coarse mesh, with spin only where r²SCAN has moments and with those structures stretched to each one's own lattice, and take r²SCAN's correction for the mesh.", "search": "The potential found 5 forms and tried 25 paths between them. r²SCAN then made 8 relaxations, screened the saddles that could matter by single points, and made 9 climbing-image elastic bands, from bent starts. No saddle's vibrations were calculated. The search allows one vacancy, within 5.4 Å of the guest, and at most one host atom on a wrong site, so it leaves out clusters of vacancies. This is diffusion through the perfect lattice, while in a real film grain boundaries are often much faster.", "definitions": "The migration barrier is the highest saddle of the lowest path found on which the guest can travel without end, over the defect's lowest form. The pair has to travel as a whole, so the vacancy must also get round the guest, or leave it and come back. A binding energy is positive where the two attract. The activation energies are the highest saddle over the lone guest on its site, with and without the cost of making the vacancy, and hold at low temperature while few guests are paired. But where a vacancy costs less than the binding energy, most guests on these sites are paired in equilibrium, so the one with equilibrium vacancies counts from the pair, and equals the migration barrier. Clusters aren't allowed for. A guest that prefers another sort of site has to pay that difference too. A removed host atom goes to a reservoir at either of two limits. Each is where the host meets that pure element (hexagonal close-packed Os; face-centred cubic Al) or, if that comes first, where the other element's vacancies cost nothing. Each method has its own limits, which are named as in r²SCAN. These are outer bounds, which ignore antisites, the host's other compounds and any that the guest would form. A relaxation volume is by how much the defect would swell a free crystal, and directions are on the conventional cell's three axes.", "known_errors": "Against measurements, the main method's activation energies with equilibrium vacancies, taken at a pure element's chemical potential or midway between the two and not at these records' narrower limits, were 51% off on average (2.25 eV, and at worst 101% too high, for Mo in MoSi₂) for 10 cases in TiC, ZrC, NbC, NiAl, MoSi₂, TiSi₂, CoSi₂ and TiN, and 9 were too high. That misses our mark for the values. The other functionals erred alike. The cell's size and the search's limits explain a part. The rest, which wasn't tested, is probably that real samples are off stoichiometry, and diffuse by clusters of defects or along boundaries. So diffusion in a real film may be many decades faster. The barrier wasn't checked apart from the other terms. In tests, a final mesh 1.6 times as dense moved 9 barriers by 0.01 eV on average (0.4% of their size, and 0.03 eV at most), and 21 vacancies' formation energies by 0.03 eV on average (1.4% of their size, and 0.13 eV at most). Cells of twice the size moved 14 barriers by 0.09 eV on average (3.0% of their size, and 0.39 eV at most), and 12 vacancies' formation energies by 0.07 eV on average (2.3% of their size, and 0.29 eV at most). VASP in our DFT code's place moved 7 barriers by 0.01 eV on average (0.3% of their size, and 0.02 eV at most), and 4 vacancies' formation energies by 0.01 eV on average (0.3% of their size, and 0.02 eV at most). The search can miss a lower path or form. Of 53 routes that a test searched again, twice as hard and with other potentials, 4 ended with a saddle or a resting form over 0.1 eV lower, and 2 with one that much higher, by up to 23% of the barrier. Binding energies are less sure in proportion. The denser mesh moved 7 of them by 0.03 eV on average (9% of their size, and 0.06 eV at most), and the larger cells moved 10 by 0.04 eV (10%, and 0.14 eV at most).", "doubts": ["Some of these results are doubtful; see the notes after them."], "host": {"name": "OsAl", "structure": "CsCl type", "space_group": "Pm-3m (221)", "r²SCAN lattice constants, Å": [2.998, 2.998, 2.998], "r²SCAN bulk modulus, GPa": 253, "supercell": "108 sites, at least 12.72 Å from their images", "formation energy, eV per atom": {"r²SCAN": -0.44, "PBEsol": -0.35, "RPBE": -0.36, "optB86b-vdW": -0.37}, "r²SCAN mean Bader charges, e": {"Os": -2.29, "Al": 2.29}, "r²SCAN chemical potentials, in eV from the pure elements'": {"Os-rich": {"Os": 0.0, "Al": -0.89}, "Al-rich": {"Os": -0.89, "Al": 0.0}}}, "values": {"migration barrier, eV": {"r²SCAN": 3.03, "PBEsol": 3.18, "RPBE": 2.82, "optB86b-vdW": 2.91}, "vacancy's formation energy, eV": {"against pure Os": {"r²SCAN": 1.46, "PBEsol": 1.39, "RPBE": 1.25, "optB86b-vdW": 1.36}, "Os-rich": {"r²SCAN": 1.46, "PBEsol": 1.39, "RPBE": 1.25, "optB86b-vdW": 1.36}, "Al-rich": {"r²SCAN": 0.57, "PBEsol": 0.69, "RPBE": 0.53, "optB86b-vdW": 0.63}}, "activation energy with equilibrium vacancies, eV": {"Os-rich": {"r²SCAN": 3.92, "PBEsol": 4.04, "RPBE": 3.64, "optB86b-vdW": 3.81}, "Al-rich": {"r²SCAN": 3.04, "PBEsol": 3.34, "RPBE": 2.91, "optB86b-vdW": 3.08}}, "binding energy of the lowest pair, eV": {"r²SCAN": 0.57, "PBEsol": 0.53, "RPBE": 0.43, "optB86b-vdW": 0.46}, "activation energy at a fixed concentration of vacancies, eV": {"r²SCAN": 2.46, "PBEsol": 2.65, "RPBE": 2.38, "optB86b-vdW": 2.45}, "r²SCAN binding energy of a pair 5.19 Å apart, partly with the quicker settings, eV": 0.05, "the path's highest hop that moves the guest": {"note": "Only converged hops that the travel needs count here, and not any that merely lead to its start, so the printed path can have a higher one.", "in which": "the guest moves 2.56 Å", "its top over the lowest pair, eV": {"r²SCAN": 1.0, "PBEsol": 1.1, "RPBE": 0.86, "optB86b-vdW": 0.96}}, "directions": "That barrier is for travel in all three dimensions.", "agreement": "r²SCAN, PBEsol, RPBE and optB86b-vdW put the migration barrier from 2.82 to 3.18 eV, a spread of 12% of r²SCAN's value."}, "rates": {"about": "Each is log₁₀ of a rate in s⁻¹, as ν exp(−E/kT) with that functional's energy. ν is 2.8 THz, the frequency in a sine-shaped well of the limiting hop's r²SCAN height, length and mass. That leaves out the entropy and the number of equivalent hops, which can add two or more decades, and an error of 0.1 eV is 0.75 decades at 400 °C.", "one pair's passages over the highest saddle": {"100 °C": {"r²SCAN": -28.5, "PBEsol": -30.5, "RPBE": -25.6, "optB86b-vdW": -26.9}, "400 °C": {"r²SCAN": -10.3, "PBEsol": -11.4, "RPBE": -8.6, "optB86b-vdW": -9.3}, "800 °C": {"r²SCAN": -1.8, "PBEsol": -2.5, "RPBE": -0.8, "optB86b-vdW": -1.2}}}, "the lowest form, in r²SCAN": {"form": "The guest is on a site of Al, 0.45 Å from its centre. Empty or shared site: Os (2.2 Å from the guest). An atom of Al (2.9 Å from the guest) stands on a site of Os.", "guest's nearest atoms' distances, Å": {"Os": [2.6, 2.6, 2.79, 2.79, 2.84, 3.05], "Al": [2.87, 2.96, 2.98, 2.98, 3.29, 3.29, 3.3]}, "guest's Bader charge, e": 0.85, "guest's Bader volume, Å³": 18.5, "guest's moment, μB": 0.0, "relaxation volume, Å³": 14.3, "atoms around the guest (x y z from it, Å)": "Os -1.28 1.84 -1.32; Os 1.84 -1.28 -1.32; Os 1.76 -1.28 1.75; Os -1.28 1.76 1.75; Os 1.78 1.78 -1.31; Al -1.41 -1.41 2.06; Al 0.32 0.32 -2.93; Al 0.40 -2.94 0.23; Al -2.94 0.40 0.23; Os 1.77 1.77 1.75; Al 0.28 3.26 0.25; Al 3.26 0.28 0.25; Al 0.31 0.31 3.27"}, "the highest saddle, in r²SCAN": {"on a hop in which": "an atom of Os moves 3.02 Å", "that atom's nearest atoms' distances, Å": {"Al": [2.4, 2.4, 2.42, 2.42]}, "guest's nearest atoms' distances, Å": {"Al": [2.81, 2.81, 2.82, 2.82, 2.89, 2.89, 2.9, 2.9], "Os": [2.9, 2.97, 2.98, 2.98, 3.09, 3.2]}, "guest's Bader charge, e": 0.83, "guest's Bader volume, Å³": 18.4, "guest's moment, μB": 0.0, "relaxation volume, Å³": 20.0, "atoms around the guest (x y z from it, Å)": "Al -1.70 -1.81 -1.30; Al -1.70 1.81 -1.31; Al 1.66 -1.71 -1.50; Al 1.66 1.71 -1.50; Al 1.61 -1.61 1.77; Al 1.62 1.61 1.77; Al -1.65 1.63 1.74; Al -1.65 -1.63 1.74; Os 2.90 0.00 0.08; Os -2.97 0.00 0.11; Os 0.01 2.98 0.15; Os 0.01 -2.98 0.15; Os -0.04 0.00 3.09; Os -1.39 0.00 -2.88"}, "path": {"about": "Energies here are r²SCAN's with the quicker settings, over form A, which is the lowest with the final ones. These hops can be repeated without end, and each round advances the guest by 1.73 Å along [1 -1 -1] on average.", "forms": {"A": {"energy, eV": 0.0, "form": "The guest is on a site of Al, 0.45 Å from its centre. Empty or shared site: Os (2.2 Å from the guest). An atom of Al (2.9 Å from the guest) stands on a site of Os."}, "B": {"energy, eV": 0.25, "form": "The guest is on a site of Os, 0.22 Å from its centre. Empty site: Os (2.8 Å from the guest)."}, "C": {"energy, eV": 0.68, "form": "The guest is on a site of Os, 0.01 Å from its centre. Empty site: Os (4.2 Å from the guest)."}}, "hops": [{"from": "A", "to": "B", "in which": "an atom of Al moves 3.18 Å and the guest moves 2.03 Å", "top, eV": 2.49}, {"from": "B", "to": "C", "in which": "an atom of Os moves 3.02 Å", "top, eV": 3.11}, {"from": "C", "to": "B", "in which": "an atom of Os moves 3.02 Å", "top, eV": 3.11}, {"from": "B", "to": "B", "in which": "the guest moves 2.56 Å", "top, eV": 1.12}, {"from": "B", "to": "A", "in which": "an atom of Al moves 3.18 Å and the guest moves 2.03 Å", "top, eV": 2.49}]}, "notes_on_the_results": {"doubts": ["A host atom's hop limits the path, and atoms can take wrong sites well under its top. Cycles with two host atoms on wrong sites weren't tried, so the barrier is an upper bound.", "The host's atoms are arranged otherwise in the lowest pair than round the lone vacancy. The other methods take r²SCAN's choice for each, which may itself make their binding energies differ."]}, "run_times": ["r²SCAN relaxation of the perfect supercell, in our DFT code (108 atoms): 31 s on 16 vCPUs (AMD EPYC).", "r²SCAN single points at the full cutoff, on the fine mesh with a search for lower electronic states, and on the coarse mesh, in our DFT code, 6 runs (107 to 108 atoms): 37 to 62 s each on one H100.", "single points in PBEsol, RPBE, optB86b-vdW, in our DFT code, 4 runs (107 to 108 atoms): 10 to 28 s each on one H100.", "relaxations of a reference crystal or molecule in each functional, in our DFT code, 8 runs (1 to 4 atoms): 6 to 107 s each on 8 vCPUs (AMD EPYC, Intel Xeon).", "a search for forms and paths with the learned potential PET-MAD-S 1.6, which only proposes structures (107 atoms): 305 s on 8 vCPUs (Intel Xeon).", "a stretch of the search for the lowest path, which is many r²SCAN relaxations and elastic bands, in our DFT code (107 atoms): 112 s on one H100.", "a search for single sites' forms with the learned potential PET-MAD-S 1.6, which only proposes structures, 2 runs (107 to 108 atoms): 53 to 306 s each on 4 vCPUs (AMD EPYC, Intel Xeon).", "r²SCAN relaxations of one site, in our DFT code, 2 runs (107 to 108 atoms): 28 to 43 s each on 8 vCPUs (AMD EPYC, AMD EPYC 9755)."]}